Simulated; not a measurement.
{"formula": "MgNi3C", "space_group": "Pm-3m", "property": "orbital make-up of the electronic states", "method": {"name": "r²SCAN, with Löwdin's projections of the states", "program": "our DFT code", "known_error": "In our tests on 61 crystals, our DFT code and VASP agreed within 0.05 eV on a centre and 1 point on a share nine times in ten, but another choice of orbitals often changes a share by 10 to 60% of itself, and typically moves a centre by 0.1 eV, or by 0.3 for an early metal's d and 0.7 for a metal's p."}, "notes": ["Our DFT code projects the states on free atoms' orbitals, made orthogonal by Löwdin's method, and our own script averages over energy, so counts and shares are approximate.", "A shell's centre is the mean energy of the middle 80% of its filled states, over all its element's atoms, and its marks are the means around their 10% and 90% points. Its count includes its share of the bonds, so a formally empty shell has one too.", "Energies are from the Fermi level, and states are counted down to −12 eV, or −17 for C 2p. A shell may have gaps between its marks, so its centre is a mean and needn't be a level. Weight in a distant band can pull a mark far out, and the centre too.", "Densities of states are of both spins, and are converged to about 5%, except beside narrow peaks and in dips. Those at the Fermi level are averaged over about 0.1 eV, so beside a steep edge they take in its tail.", "The rest of the states lies in shells that aren't named, such as most elements' outer s, or in no orbital, as between the atoms. Most metals' empty p shells aren't projected on, so their neighbours' counts and shares take in part of that weight."], "caution": "The crystal's structure or ground state is in some doubt; see the notes after the results.", "structure": {"cell": {"a": 3.784}, "sites": [["Mg", "1a", 0, 0, 0], ["Ni", "3c", 0, 0.5, 0.5], ["C", "1b", 0.5, 0.5, 0.5]], "relaxed_in": "r²SCAN", "starting_structure": "a calculated one from the Materials Project"}, "values": {"filled_shells": {"Ni 3d": {"electrons_per_atom": 8.8, "centre_eV": -2.17, "lower_mark_eV": -4.3, "upper_mark_eV": -0.8}, "C 2p": {"electrons_per_atom": 3.6, "centre_eV": -5.7, "lower_mark_eV": -7.3, "upper_mark_eV": -2.4}}, "states_at_the_fermi_level_per_eV_per_atom": 0.96, "mean_states_per_eV_per_atom_in_ranges_from_the_fermi_level": {"−1.5 to 0 eV": 1.15, "−0.3 to 0 eV": 0.85, "0 to 0.3 eV": 0.57, "0 to 1.5 eV": 0.35}, "shares_at_the_fermi_level_percent": {"Ni 3d": 74, "C 2p": 13, "the rest": 13}, "states_at_the_fermi_level_per_eV_per_atom_of_its_element": {"Ni 3d": 1.18, "C 2p": 0.62}}, "ground_state": {"method": "r²SCAN", "program": "our DFT code", "energy_above_hull_meV_per_atom": 53, "magnetic_order": "ferromagnetic", "kind_of_order_is_decided_in_this_method": false}, "notes_on_the_results": {"notes": ["Within 1.5 eV of the Fermi level the density of states, per eV and atom and averaged over about 0.1 eV, is highest (2.40) at −1.30 eV. Within 1.5 eV of the Fermi level it is lowest (0.16) at the upper end of that range.", "The remaining notes are on the crystal's structure and ground state.", "The magnetic order is undecided, since the lowest states are too close to rank with confidence. DFT often gives a metal weak moments that the real one lacks, so this one's may not be real."]}, "run_times": {"this_property": ["Our DFT code, r²SCAN single point with density of states (5 atoms, 9×9×9 k-mesh, 17×17×17 k-mesh for the density of states, spin-polarised): 27 s on 4 vCPUs (Intel Xeon)."]}}